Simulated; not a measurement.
{"formula": "NbSbO4", "space_group": "Pna2_1", "property": "band gap under pressure", "method": {"name": "r²SCAN, from cells of slightly less and more volume with the shape and atoms relaxed, at 0 K", "program": "dft", "known_error": "In our tests of r²SCAN on nine mostly stiff crystals without moments, the gap's dE/d ln V was on average 1.0 eV from the measured one and its dE/dP 7 meV per GPa, though a soft crystal's error per GPa can be many times that."}, "notes": ["The slopes leave out spin–orbit coupling, which can change them.", "The remaining notes are on the crystal's structure and ground state.", "The gap in r²SCAN is typically 20 to 30% too narrow, by our tests."], "caution": "Some of these results are doubtful; see the notes after them.", "values": {"gap_slope_with_pressure_meV_per_GPa": null, "gap_slope_with_log_volume_eV": null, "least_direct_gap_slope_with_log_volume_eV": null, "hydrostatic_bulk_modulus_GPa": 70.9}, "structure": {"cell": {"a": 5.567, "b": 4.93, "c": 11.915}, "sites": [["Nb", "4a", 0.1066, 0.014, 0], ["Sb", "4a", 0.0405, 0.4521, 0.253], ["O", "4a", 0.0768, 0.7025, 0.4361], ["O", "4a", 0.138, 0.2188, 0.5373], ["O", "4a", 0.1474, 0.8343, 0.8359], ["O", "4a", 0.1729, 0.1667, 0.1462]], "relaxed_in": "r²SCAN", "starting_structure": "a measured one from the Crystallography Open Database"}, "ground_state": {"method": "r²SCAN", "program": "dft", "energy_above_hull_meV_per_atom": 0, "band_gap_eV": 2.99, "band_gap_with_spin_orbit_eV": 2.97, "magnetic_order": "none"}, "notes_on_the_results": {"notes": ["With 2% less and more volume (steps of 0.02 in ln V), and the shape and atoms relaxed, the pressure changes by +1.56 and −1.27 GPa, which is a bulk modulus of 70.9 GPa. Each 1% of volume changes a by 0.28%, b by 0.49% and c by 0.23%.", "The r²SCAN gap changes by −64 meV when squeezed and by +29 meV when stretched. Those make no single slope. The squeezed side alone gives a dE/d ln V of 3.19 eV and the stretched side 1.47, and neither counts as a result.", "The least direct gap changes by −83 meV when squeezed and by +72 meV when stretched. Those make no single slope. The squeezed side alone gives a dE/d ln V of 4.17 eV and the stretched side 3.58, and neither counts as a result."]}, "run_times": {"this_property": ["r²SCAN relaxation in a fixed cell, 8 runs (24 atoms, 120 k-points): from 27 s (2 steps) to 72 s (8 steps) on 16 vCPUs (AMD EPYC), summing to 7.5 min.", "r²SCAN single point with band energies, 3 runs (24 atoms): from 12 s (36 k-points, bands at 33 k-points) to 27 s (24 k-points, bands at 33 k-points) on 16 vCPUs, summing to 59 s.", "Together these used 2.3 vCPU-hours."]}}